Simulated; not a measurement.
{"formula": "CsBeAsO4", "space_group": "Pna2_1", "property": "effective masses", "method": {"name": "r²SCAN without spin–orbit coupling or phonons, as the bare bands' conductivity masses, averaged over each edge's carriers at 300 K", "program": "The DFT code and BoltzTraP2 26.3.1", "known_error": "We have no test on bands as narrow as its holes', whose masses depend strongly on the functional, and whose real carriers often hop as small polarons, while in our tests the electrons' masses of 12 semiconductors were 8% off HSE06's."}, "notes": ["A carrier's mass is the harmonic mean over directions.", "The distance to the next band is the least at one k-point, among the states within 0.1 eV of the edge.", "The remaining notes are on the crystal's structure and ground state.", "The gap in r²SCAN is typically 20 to 30% too narrow, by our tests."], "structure": {"cell": {"a": 9.412, "b": 8.846, "c": 5.167}, "sites": [["Cs", "4a", 0.0061, 0.1826, 0], ["Be", "4a", 0.1706, 0.405, 0.4993], ["As", "4a", 0.1742, 0.5858, 0.9977], ["O", "4a", -0.0001, 0.6225, 0.9823], ["O", "4a", 0.2228, 0.4464, 0.7921], ["O", "4a", 0.2239, 0.538, 0.3003], ["O", "4a", 0.2416, 0.2445, 0.4081]], "relaxed_in": "r²SCAN", "starting_structure": "a measured one from the Crystallography Open Database"}, "values": {"electron_mass_mₑ": 0.5, "electron_masses_by_direction_mₑ": {"along b": 0.47, "along c": 0.49, "along a": 0.54}, "electron_density_of_states_mass_mₑ": 0.49, "effective_density_of_conduction_states_at_300_K_per_cm3": 8.6e+18, "conduction_bottom_at": "Γ", "distance_to_the_next_conduction_band_eV": 1.1, "hole_mass_mₑ": 4.7, "hole_masses_by_direction_mₑ": {"along a": 2.7, "along b": 4.5, "along c": 19}, "hole_density_of_states_mass_mₑ": 5.2, "effective_density_of_valence_states_at_300_K_per_cm3": 3e+20, "valence_top_at": "Γ", "distance_to_the_next_valence_band_eV": 0.0}, "ground_state": {"method": "r²SCAN", "program": "dft", "energy_above_hull_meV_per_atom": 0, "magnetic_order": "none"}, "run_times": {"this_property": ["r²SCAN single point with band energies, 5 runs (28 atoms, 24 k-points): from 19 s (bands at 35 k-points) to 66 s (bands at 320 k-points) on 16 vCPUs (AMD EPYC), summing to 3.9 min.", "BoltzTraP2, band interpolation and Boltzmann transport (28 atoms, 7 bands, 388 irreducible k-points): 4 s on 4 vCPUs (AMD EPYC).", "Together these used 62 vCPU-minutes."]}}